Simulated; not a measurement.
{"formula": "HfTiO4", "space_group": "I-4m2", "property": "piezoelectric response", "method": {"name": "r²SCAN, from the Berry phases and stresses of strained cells, the Born charges and the vibrations at Γ, at 0 K", "program": "dft", "known_error": "In our tests of r²SCAN on three crystals like wurtzite, d₃₃ was 2 to 20% from the measured one, and a soft crystal's coefficients, or those whose electrons' and atoms' parts largely cancel, can be much further off."}, "notes": ["The values leave out spin–orbit coupling.", "The remaining notes are on the crystal's structure and ground state.", "The gap in r²SCAN is typically 20 to 30% too narrow, by our tests."], "values": {"largest_longitudinal_e_C_per_m2": null, "largest_longitudinal_d_pC_per_N": null, "largest_shear_d_pC_per_N": null, "size_of_hydrostatic_d_pC_per_N": null, "largest_longitudinal_g_mV_m_per_N": null, "largest_thickness_coupling_k2_percent": null, "largest_shear_thickness_coupling_k2_percent": null, "largest_clamped_film_e31f_C_per_m2": null, "largest_harvesting_figure_GPa": null, "e_C_per_m2": null, "d_pC_per_N": null}, "structure": {"cell": {"a": 3.889, "c": 10.081}, "sites": [["Hf", "2a", 0, 0, 0], ["Ti", "2c", 0, 0.5, 0.25], ["O", "4e", 0, 0, 0.2131], ["O", "4f", 0, 0.5, 0.0546]], "relaxed_in": "r²SCAN", "starting_structure": "a calculated one from the Open Quantum Materials Database"}, "ground_state": {"method": "r²SCAN", "program": "dft", "energy_above_hull_meV_per_atom": 46, "magnetic_order": "none"}, "notes_on_the_results": {"notes": ["No reliable coefficients were found. A vibration at Γ is imaginary, at 131i cm⁻¹, so in r²SCAN the crystal would distort, unless zero-point motion or heat holds it. The response to a strain is given only at a minimum. That vibration's kinetic energy is 80% Ti and 12% O. Moving the atoms along the vibration at 131i cm⁻¹ would lower the space group to Cm or C2, or further, depending on how its components are combined.", "The remaining notes are on the crystal's structure and ground state.", "Another structure of this formula, one from the Materials Project in space group P1, lies 17 meV per atom below the crystal."]}, "run_times": {"this_property": ["r²SCAN DFPT Γ-point phonons, permittivity and Born charges with their ground state (6 atoms, 200 k-points, further k-points of its own for the field's response): 29 s on 4 vCPUs (AMD EPYC)."]}}